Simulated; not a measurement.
{"formula": "LiInNpCl6", "space_group": "P-31c", "property": "electric field gradients and quadrupole couplings", "method": {"name": "r²SCAN+U (U = 1 eV on Np)", "program": "dft", "known_error": "In our tests on 74 crystals, none a known magnet or with a U, 83 quadrupole couplings lay typically 10% from the measured ones, but small ones can be far off, and in four salts with nearly degenerate d orbitals Fe's Mössbauer splittings were mostly 1.6 to 3 times too large."}, "notes": ["The gradients are for atoms at rest. Vzz is the tensor's principal value of largest size. A coupling is the size of eQVzz/h, for the isotope's tabulated quadrupole moment Q (Stone, IAEA, INDC(NDS)-0833, 2021).", "Spin–orbit coupling is left out, which can move the gradients at and beside In and Np. In our tests it moved some heavy elements' by next to nothing, and Bi's in Bi₂Se₃ by over half.", "The gradients are those of the magnetic state, whose order, uneven filling of the orbitals or slight distortion can give a site a gradient or an asymmetry that the structure's symmetry forbids. Where it makes a site's atoms differ, the largest is given. An NQR line leaves out the hyperfine field of that order, which would split it.", "The remaining notes are on the crystal's structure and ground state.", "The ground state's moments on neptunium are the spins alone, without the orbital moments that spin–orbit coupling brings. The real moments on neptunium, and their order, may be quite different, or they may vanish.", "r²SCAN+U can choose the wrong magnetic order, or give one to a crystal that really has none."], "caution": "Some of these results are doubtful; see the notes after them.", "structure": {"cell": {"a": 6.731, "c": 13.913}, "sites": [["Li", "2c", "1/3", "2/3", 0.25], ["In", "2b", 0, 0, 0], ["Np", "2d", "2/3", "1/3", 0.25], ["Cl", "12i", -0.0028, 0.3632, 0.6434]], "relaxed_in": "r²SCAN+U (U = 1 eV on Np)", "starting_structure": "a calculated one from the Alexandria database"}, "values": {"sites": {"Li": {"Vzz_1e21_V_per_m2": -0.009, "asymmetry": 0.0, "isotope": "7Li", "quadrupole_coupling_size_MHz": 0.0085, "highest_NQR_line_MHz": 0.0043}, "In": {"Vzz_1e21_V_per_m2": -1.5, "asymmetry": 0.0, "isotope": "115In", "quadrupole_coupling_size_MHz": 28.0, "highest_NQR_line_MHz": 4.66}, "Np": {"Vzz_1e21_V_per_m2": null}, "Cl": {"Vzz_1e21_V_per_m2": 4.75, "asymmetry": 0.83, "Vzz_axis": "towards a neighbouring Np", "isotope": "35Cl", "quadrupole_coupling_size_MHz": 9.39, "highest_NQR_line_MHz": 5.2}}}, "ground_state": {"method": "r²SCAN+U", "program": "dft", "energy_above_hull_meV_per_atom": 122, "magnetic_order": "ferromagnetic", "kind_of_order_is_decided_in_this_method": false}, "notes_on_the_results": {"notes": ["In 10²¹ V/m², Vzz comes out as +2.87 (asymmetry 0.00) at Np. That isn't given as a value, since the f shell may be partly filled, and this calculation can't be relied on for which of its orbitals are filled.", "By Löwdin's projections, Cl's p orbital along the axis of Vzz holds 1.72 electrons, and the two across it 1.85 each on average. These counts move charge from anions to cations, so they compare only between sites with like neighbours, and to about 0.03 electron. In our tests an imbalance of under 0.2 electron followed the gradient poorly.", "Where the asymmetry is near 1, Vzz's sign and axis say little.", "The remaining notes are on the crystal's structure and ground state.", "The magnetic order is undecided, since the lowest states are too close to rank with confidence.", "The electrons with a U may settle in several states, and this is the lowest that a search found in this cell."]}, "run_times": {"this_property": ["r²SCAN+U single point with electric field gradients (18 atoms, 75 k-points, spin-polarised): 22 s on 16 vCPUs (Intel Xeon).", "r²SCAN+U single point (18 atoms, 75 k-points, spin-polarised): 53 s on 16 vCPUs (Intel Xeon).", "Together these used 20 vCPU-minutes."]}}